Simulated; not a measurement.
{"title": "N in place of Si, by its depth in Br-covered Si(001)-2×1", "sort": "surface segregation", "process": "epitaxy on Si from the vapour, or its doping, pretreatment or contamination", "equation": "N (deep) + Si (shallow) → N (shallow) + Si (deep)", "surface": "Br-covered Si(001)-2×1: rows of dimers, eight to a cell. Each dangling bond bears Br.", "series": [{"series": "surface segregation, as the dopant changes (crystal: Si; face: (001)-2×1; cover: Br)", "what_changes": "the dopant", "here": "N"}, {"series": "surface segregation, as the cover changes (dopant: N; crystal: Si; face: (001)-2×1)", "what_changes": "the cover", "here": "Br"}], "method": {"slab": "The slab has 14 atomic layers, and was built at the bulk's r²SCAN+rVV10 lattice constants. Its lowest two layers are held, as is the underside's ending of H. The top's reconstruction and cover were chosen, and weren't tested against others. The dopant was relaxed from the lattice's sites, and from those with four neighbours in the lattice also with one bond stretched. No other form, such as an interstitial, was searched for. For this record DFT relaxed all but the 64 held atoms of the slab's 272 (Si₂₂₃NH₃₂Br₁₆), in a periodic cell of 15.37 by 15.37 Å at 90° (2.36 nm²) that is 32.5 Å high.", "dft": "Plane-wave PAW DFT in our DFT code, with a cutoff of 510 eV (around which the plane waves fade out), the single k-point (0.25, 0.25), Gaussian smearing of 0.02 eV and a dipole correction. Each gas is one molecule in a box, at the same cutoff. Structures were converged on r²SCAN+rVV10's own forces, to 0.03 eV/Å unless a doubt says otherwise, by our optimiser, in which a learned potential only chooses the next point. Each energy is then a single point with a search for lower electronic states, magnetic ones included. The values in HSE06-D3(BJ), rev-vdW-DF2, RPBE and ωB97M-V are such single points on r²SCAN+rVV10's structures, and not those methods' own minima or saddles. RPBE has no dispersion term, so can put a state that dispersion binds, as it does a large adsorbed molecule, far too high.", "search": "Each slab was relaxed by DFT from the built lattice, with no search for rebuilt forms, so a lower form may exist.", "warnings": "The optimiser's points go through the program's interface for dynamics, which can warn of a trajectory's energy whenever the search jumps to an unrelated structure. A real change of electronic state at a given structure shows against its single point, and is then listed as a doubt."}, "known_errors": ["This sort of step missed our check against measurements. Against 6 measured segregation enthalpies on Si(001) and Ge(001), r²SCAN+rVV10 was off by 0.29 eV on average (53% of their mean size), and too low in 4. On the same structures the error was 0.30 eV (53%) in HSE06-D3(BJ), 0.26 eV (47%) in rev-vdW-DF2, 0.28 eV (51%) in RPBE. Of 9 differences over 0.3 eV between those cases, r²SCAN+rVV10 had the right sign in 8, and was off by 0.39 eV (72%) on average. The references are all one laboratory's, from growth that may not have reached equilibrium, and no compound was checked.", "On our structures, mostly of non-metals, VASP's single points repeated 133 of r²SCAN+rVV10's barriers to 0.008 eV on average (1% of their mean size), and 159 reaction energies to 0.012 eV (1%). A finer k-mesh moved such values by under 0.01 eV on average (under 1%), and by 0.17 eV at most.", "Segregation energies can depend more on the k-mesh than that average, where the dopant gives a carrier. A dopant can also give its carrier to the surface's own states, and its energy then needn't have levelled off by the deep reference's layer.", "Energies are electronic ones, extrapolated to no smearing, with no zero-point, thermal or entropy terms and no spin–orbit coupling. They hold for this slab and coverage, and the slab's size wasn't varied for this case."], "doubts": ["Some of these results are doubtful; see the notes after them."], "values": [{"quantity": "segregation energy to the top atomic layer, with further reactions", "definition": "The neutral slab's energy with the N atom there, less that with it in the ninth atomic layer, so it's negative where the shallower site is favoured. There is one N atom to 236 Å² of the face, so neither state is the dilute bulk's. In a covered site the N atom starts bonded to that site's Br. It isn't that of the equation as written, since other bonds have changed too (in the state “N in the top atomic layer”, N11–Br271 parted).", "eV": {"r²SCAN+rVV10": -0.77, "HSE06-D3(BJ)": -0.68, "rev-vdW-DF2": -0.76, "RPBE": -0.63}, "agreement": "The slab's 3 methods with dispersion agree on the sign, and span 0.09 eV, or 12% of r²SCAN+rVV10's value. RPBE, without dispersion, has the same sign as r²SCAN+rVV10."}, {"quantity": "segregation energy to the second atomic layer", "definition": "The neutral slab's energy with the N atom there, less that with it in the ninth atomic layer, so it's negative where the shallower site is favoured. There is one N atom to 236 Å² of the face, so neither state is the dilute bulk's. In a covered site the N atom starts bonded to that site's Br.", "eV": {"r²SCAN+rVV10": -0.77, "HSE06-D3(BJ)": -0.81, "rev-vdW-DF2": -0.67, "RPBE": -0.68}, "agreement": "The slab's 3 methods with dispersion agree on the sign, and span 0.14 eV, or 18% of r²SCAN+rVV10's value. RPBE, without dispersion, has the same sign as r²SCAN+rVV10."}, {"quantity": "segregation energy to the third atomic layer (between the dimer rows)", "definition": "As for the value before, at this site.", "eV": {"r²SCAN+rVV10": 0.19, "HSE06-D3(BJ)": 0.24, "rev-vdW-DF2": 0.17, "RPBE": 0.17}, "agreement": "The slab's 3 methods with dispersion agree on the sign, and span 0.07 eV, or 37% of r²SCAN+rVV10's value. RPBE, without dispersion, has the same sign as r²SCAN+rVV10."}, {"quantity": "segregation energy to the third atomic layer (under a dimer row)", "definition": "As for the value before, at this site.", "eV": {"r²SCAN+rVV10": -0.46, "HSE06-D3(BJ)": -0.45, "rev-vdW-DF2": -0.39, "RPBE": -0.37}, "agreement": "The slab's 3 methods with dispersion agree on the sign, and span 0.07 eV, or 15% of r²SCAN+rVV10's value. RPBE, without dispersion, has the same sign as r²SCAN+rVV10."}, {"quantity": "segregation energy to the fourth atomic layer (between the dimer rows)", "definition": "As for the value before, at this site.", "eV": {"r²SCAN+rVV10": 0.18, "HSE06-D3(BJ)": 0.22, "rev-vdW-DF2": 0.17, "RPBE": 0.15}, "agreement": "The slab's 3 methods with dispersion agree on the sign, and span 0.05 eV, or 28% of r²SCAN+rVV10's value. RPBE, without dispersion, has the same sign as r²SCAN+rVV10."}, {"quantity": "segregation energy to the fourth atomic layer (under a dimer row)", "definition": "As for the value before, at this site.", "eV": {"r²SCAN+rVV10": -0.3, "HSE06-D3(BJ)": -0.31, "rev-vdW-DF2": -0.28, "RPBE": -0.27}, "agreement": "The slab's 3 methods with dispersion agree on the sign, and span 0.03 eV, or 10% of r²SCAN+rVV10's value. RPBE, without dispersion, has the same sign as r²SCAN+rVV10."}, {"quantity": "segregation energy to the sixth atomic layer", "definition": "As for the value before, at this site.", "eV": {"r²SCAN+rVV10": 0.01, "HSE06-D3(BJ)": 0.01, "rev-vdW-DF2": 0.0, "RPBE": 0.01}, "agreement": "The slab's 3 methods with dispersion span 0.01 eV."}, {"quantity": "segregation energy to the top atomic layer, with that site's Br gone to the gas as ½ Br₂", "definition": "The energy of the slab with a bare N atom in its top layer and of half a Br₂ molecule, less that of the wholly covered slab with the N atom in the ninth atomic layer.", "eV": {"r²SCAN+rVV10": -0.21, "HSE06-D3(BJ)": -0.12, "rev-vdW-DF2": -0.29, "RPBE": -0.88}, "agreement": "The slab's 3 methods with dispersion agree on the sign, and span 0.17 eV, or 81% of r²SCAN+rVV10's value. RPBE, without dispersion, has the same sign as r²SCAN+rVV10."}], "notes": ["HSE06-D3(BJ)'s values are less sure, since the program warned of the state “N in the top atomic layer” (dispersion reference change)."], "states": {"about": "All of these are r²SCAN+rVV10's, unless a key names another method. An atom's number is its place in the cell, and a bonded neighbour is any atom within about 1.3 times the sum of the covalent radii, which at a saddle can be a mere contact. Bader's charges are left out where their basins were doubtful, and on a slab with covalent bonds between like atoms, where their signs can mislead. Löwdin's are on another scale, and are too positive by the electrons that their orbitals miss, as their mean shows. Atoms' moments are Hirshfeld's. A slab's gap and edges are those of the whole thin slab at its k-points, surface states and underside included, so they aren't the material's own. Those points omit Γ, so they can overstate even the slab's gap, and serve only to compare states. Where a molecule has no bound empty level, its LUMO is a state of its box. The dipole is the whole cell's, and is positive where its positive end is on top.", "each": [{"state": "N in the top atomic layer", "formula": "Si₂₂₃NH₃₂Br₁₆", "forms_relaxed_by_dft": 1, "bonded_neighbours_Å": {"N11": "Si12 1.79, Si23 1.80, Si27 1.81"}, "loewdin_charges_e": {"N11": -0.89, "mean of all atoms": 0.04}, "moments_muB": {"cell": 1.0, "Si39": 0.33}, "gap_eV": {"r²SCAN+rVV10": 0.6, "HSE06-D3(BJ)": 0.92}, "band_edges_from_the_vacuum_eV": {"r²SCAN+rVV10": {"highest_filled": -5.84, "lowest_empty": -5.25}, "HSE06-D3(BJ)": {"highest_filled": -6.12, "lowest_empty": -5.2}}, "dipole_e_Å": -0.94, "positions_Å": "N11 8.61 7.71 23.69; Si12 10.33 7.69 24.18; Si23 7.63 6.21 23.71; Si27 7.96 9.33 23.19"}, {"state": "N in the second atomic layer", "formula": "Si₂₂₃NH₃₂Br₁₆", "forms_relaxed_by_dft": 2, "bonded_neighbours_Å": {"N23": "Si7 1.80, Si11 1.80, Si39 1.83"}, "loewdin_charges_e": {"N23": -0.9, "mean of all atoms": 0.04}, "moments_muB": {"cell": 1.0, "Si38": 0.5}, "gap_eV": {"r²SCAN+rVV10": 0.95, "HSE06-D3(BJ)": 1.28}, "band_edges_from_the_vacuum_eV": {"r²SCAN+rVV10": {"highest_filled": -5.53, "lowest_empty": -4.58}, "HSE06-D3(BJ)": {"highest_filled": -5.76, "lowest_empty": -4.48}}, "dipole_e_Å": -0.85, "positions_Å": "Si7 8.54 4.17 24.22; Si11 8.54 7.37 24.22; N23 8.42 5.77 23.40; Si39 9.62 5.77 22.01"}, {"state": "N in the third atomic layer (between the dimer rows)", "formula": "Si₂₂₃NH₃₂Br₁₆", "forms_relaxed_by_dft": 2, "bonded_neighbours_Å": {"N38": "Si22 1.83, Si58 1.84, Si54 1.84"}, "loewdin_charges_e": {"N38": -0.86, "mean of all atoms": 0.04}, "moments_muB": {"cell": 1.0, "Si23": 0.52}, "gap_eV": {"r²SCAN+rVV10": 0.95, "HSE06-D3(BJ)": 1.35}, "band_edges_from_the_vacuum_eV": {"r²SCAN+rVV10": {"highest_filled": -5.82, "lowest_empty": -4.87}, "HSE06-D3(BJ)": {"highest_filled": -6.11, "lowest_empty": -4.76}}, "dipole_e_Å": -0.88, "positions_Å": "Si22 3.96 5.77 22.76; N38 5.33 5.77 21.55; Si54 5.66 4.16 20.71; Si58 5.66 7.37 20.71"}, {"state": "N in the third atomic layer (under a dimer row)", "formula": "Si₂₂₃NH₃₂Br₁₆", "forms_relaxed_by_dft": 2, "bonded_neighbours_Å": {"N39": "Si24 1.81, Si59 1.83, Si55 1.83"}, "loewdin_charges_e": {"N39": -0.88, "mean of all atoms": 0.04}, "moments_muB": {"cell": 1.0, "Si23": 0.53}, "gap_eV": {"r²SCAN+rVV10": 0.91, "HSE06-D3(BJ)": 1.28}, "band_edges_from_the_vacuum_eV": {"r²SCAN+rVV10": {"highest_filled": -5.69, "lowest_empty": -4.78}, "HSE06-D3(BJ)": {"highest_filled": -5.91, "lowest_empty": -4.63}}, "dipole_e_Å": -0.9, "positions_Å": "Si24 11.14 5.77 22.81; N39 9.98 5.77 21.42; Si55 9.69 4.18 20.56; Si59 9.69 7.35 20.56"}, {"state": "N in the fourth atomic layer (between the dimer rows)", "formula": "Si₂₂₃NH₃₂Br₁₆", "forms_relaxed_by_dft": 2, "bonded_neighbours_Å": {"N58": "Si75 1.84, Si74 1.84, Si42 1.84"}, "loewdin_charges_e": {"N58": -0.86, "mean of all atoms": 0.04}, "moments_muB": {"cell": 1.0, "Si38": 0.5}, "gap_eV": {"r²SCAN+rVV10": 0.89, "HSE06-D3(BJ)": 1.25}, "band_edges_from_the_vacuum_eV": {"r²SCAN+rVV10": {"highest_filled": -5.69, "lowest_empty": -4.8}, "HSE06-D3(BJ)": {"highest_filled": -5.93, "lowest_empty": -4.68}}, "dipole_e_Å": -0.89, "positions_Å": "Si42 5.77 9.34 21.61; N58 5.77 8.12 20.22; Si74 4.20 7.80 19.29; Si75 7.33 7.80 19.29"}, {"state": "N in the fourth atomic layer (under a dimer row)", "formula": "Si₂₂₃NH₃₂Br₁₆", "forms_relaxed_by_dft": 2, "bonded_neighbours_Å": {"N59": "Si39 1.82, Si76 1.84, Si75 1.84"}, "loewdin_charges_e": {"N59": -0.86, "mean of all atoms": 0.04}, "moments_muB": {"cell": 1.0, "Si43": 0.43}, "gap_eV": {"r²SCAN+rVV10": 0.81, "HSE06-D3(BJ)": 1.13}, "band_edges_from_the_vacuum_eV": {"r²SCAN+rVV10": {"highest_filled": -5.63, "lowest_empty": -4.82}, "HSE06-D3(BJ)": {"highest_filled": -5.83, "lowest_empty": -4.7}}, "dipole_e_Å": -0.9, "positions_Å": "Si39 9.61 6.02 21.44; N59 9.61 7.30 20.15; Si75 7.99 7.60 19.32; Si76 11.23 7.60 19.32"}, {"state": "N in the sixth atomic layer", "formula": "Si₂₂₃NH₃₂Br₁₆", "forms_relaxed_by_dft": 2, "bonded_neighbours_Å": {"N87": "Si71 1.84, Si102 1.84, Si103 1.85"}, "loewdin_charges_e": {"N87": -0.86, "mean of all atoms": 0.04}, "moments_muB": {"cell": 1.0, "Si75": 0.46}, "gap_eV": {"r²SCAN+rVV10": 0.85, "HSE06-D3(BJ)": 1.18}, "band_edges_from_the_vacuum_eV": {"r²SCAN+rVV10": {"highest_filled": -5.65, "lowest_empty": -4.8}, "HSE06-D3(BJ)": {"highest_filled": -5.87, "lowest_empty": -4.69}}, "dipole_e_Å": -0.88, "positions_Å": "Si71 7.67 4.09 18.83; N87 7.68 5.34 17.47; Si102 6.11 5.66 16.58; Si103 9.28 5.65 16.61"}, {"state": "N in the ninth atomic layer", "formula": "Si₂₂₃NH₃₂Br₁₆", "forms_relaxed_by_dft": 2, "bonded_neighbours_Å": {"N139": "Si122 1.84, Si155 1.84, Si151 1.84"}, "loewdin_charges_e": {"N139": -0.86, "mean of all atoms": 0.04}, "moments_muB": {"cell": 1.0, "Si123": 0.47}, "gap_eV": {"r²SCAN+rVV10": 0.83, "HSE06-D3(BJ)": 1.16}, "band_edges_from_the_vacuum_eV": {"r²SCAN+rVV10": {"highest_filled": -5.64, "lowest_empty": -4.81}, "HSE06-D3(BJ)": {"highest_filled": -5.86, "lowest_empty": -4.7}}, "dipole_e_Å": -0.88, "positions_Å": "Si122 6.02 7.69 14.73; N139 7.27 7.69 13.38; Si151 7.59 6.09 12.51; Si155 7.59 9.28 12.51"}, {"state": "N in the top atomic layer, without that site's Br", "formula": "Si₂₂₃NH₃₂Br₁₅", "forms_relaxed_by_dft": 1, "bonded_neighbours_Å": {"N11": "Si12 1.81, Si23 1.81, Si27 1.81"}, "loewdin_charges_e": {"N11": -0.89, "mean of all atoms": 0.04}, "gap_eV": {"r²SCAN+rVV10": 1.29, "HSE06-D3(BJ)": 1.72}, "band_edges_from_the_vacuum_eV": {"r²SCAN+rVV10": {"highest_filled": -5.84, "lowest_empty": -4.55}, "HSE06-D3(BJ)": {"highest_filled": -6.13, "lowest_empty": -4.41}}, "dipole_e_Å": -0.89, "positions_Å": "N11 8.51 7.69 23.78; Si12 10.26 7.69 24.22; Si23 7.92 6.07 23.21; Si27 7.92 9.30 23.21"}, {"state": "Br₂ in the gas", "formula": "Br₂", "bonded_neighbours_Å": {"Br1": "Br2 2.29"}, "loewdin_charges_e": {"Br1": 0.03, "mean of all atoms": 0.03}, "homo_lumo_gap_eV": {"r²SCAN+rVV10": 2.65, "HSE06-D3(BJ)": 3.71}}]}, "notes_on_the_results": {"doubts": ["As DFT relaxed the state “N in the top atomic layer”, Si23–Br271 formed.", "The slab is bonded otherwise in the state “N in the top atomic layer” than in “N in the ninth atomic layer” (Si23–Br271 and Si123–Si139 formed, and N11–Br271 parted), so the energy between them includes that rebuilding.", "The slab is bonded otherwise in the state “N in the second atomic layer” than in “N in the ninth atomic layer” (Si123–Si139 formed, and N23–Si38 parted), so the energy between them includes that rebuilding.", "The slab is bonded otherwise in the state “N in the third atomic layer (between the dimer rows)” than in “N in the ninth atomic layer” (Si123–Si139 formed, and Si23–N38 parted), so the energy between them includes that rebuilding.", "The slab is bonded otherwise in the state “N in the third atomic layer (under a dimer row)” than in “N in the ninth atomic layer” (Si123–Si139 formed, and Si23–N39 parted), so the energy between them includes that rebuilding.", "The slab is bonded otherwise in the state “N in the fourth atomic layer (between the dimer rows)” than in “N in the ninth atomic layer” (Si123–Si139 formed, and Si38–N58 parted), so the energy between them includes that rebuilding.", "The slab is bonded otherwise in the state “N in the fourth atomic layer (under a dimer row)” than in “N in the ninth atomic layer” (Si123–Si139 formed, and Si43–N59 parted), so the energy between them includes that rebuilding.", "The slab is bonded otherwise in the state “N in the sixth atomic layer” than in “N in the ninth atomic layer” (Si123–Si139 formed, and Si75–N87 parted), so the energy between them includes that rebuilding.", "In the state “N in the top atomic layer”, N11–Br271 has opened to 3.07 Å, so the dopant doesn't have all of that site's bonds.", "In the state “N in the second atomic layer”, N23–Si38 has opened to 3.12 Å, so the dopant doesn't have all of that site's bonds."]}, "run_times": ["a run of our DFT code that needed more memory, 15 runs (272 atoms): 422 to 3,200 s each on 16 vCPUs (AMD EPYC, Intel Xeon).", "r²SCAN+rVV10 relaxation in our DFT code, with the learned potential PET-MAD choosing the steps, 15 runs (272 atoms): 425 to 1,294 s each on 32 vCPUs (AMD EPYC, Intel Xeon).", "r²SCAN+rVV10 single point in our DFT code, with a search for lower electronic states, 16 runs (271 to 272 atoms): 296 to 1,307 s each on 16 vCPUs (AMD EPYC, Intel Xeon, Intel Xeon 6975P-C).", "r²SCAN+rVV10 relaxation in our DFT code, with the learned potential PET-MAD choosing the steps (271 atoms): 168 s on 16 vCPUs (AMD EPYC).", "r²SCAN+rVV10 relaxation of a molecule in our DFT code, with the learned potential PET-MAD choosing the steps (2 atoms): 43 s on 8 vCPUs (Intel Xeon).", "r²SCAN+rVV10 single point of a molecule in our DFT code, with a search for lower electronic states (2 atoms): 18 s on 8 vCPUs (AMD EPYC).", "rev-vdW-DF2 single point in our DFT code, with a search for lower electronic states, 9 runs (271 to 272 atoms): 290 to 1,165 s each on 16 vCPUs (AMD EPYC, AMD EPYC 9755, Intel Xeon, Intel Xeon 6975P-C).", "RPBE single point in our DFT code, with a search for lower electronic states, 9 runs (271 to 272 atoms): 175 to 587 s each on 16 vCPUs (AMD EPYC, Intel Xeon, Intel Xeon 6975P-C).", "HSE06-D3(BJ) single point in our DFT code, with a search for lower electronic states, 9 runs (271 to 272 atoms): 38 to 53 s each on one H100.", "ωB97M-V single point in our DFT code, with a search for lower electronic states (271 atoms): 147 s on one H100.", "rev-vdW-DF2 single point of a molecule in our DFT code, with a search for lower electronic states (2 atoms): 70 s on 8 vCPUs (Intel Xeon).", "RPBE single point of a molecule in our DFT code, with a search for lower electronic states (2 atoms): 7 s on 8 vCPUs (AMD EPYC).", "HSE06-D3(BJ) single point of a molecule in our DFT code, with a search for lower electronic states (2 atoms): 77 s on 8 vCPUs (Intel Xeon).", "ωB97M-V single point of a molecule in our DFT code, with a search for lower electronic states (2 atoms): 26 s on 8 vCPUs (AMD EPYC)."]}